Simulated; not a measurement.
{"title": "Selective deposition: binding and first reactions of Mo(CO)₆ [hexacarbonylmolybdenum] on amorphous Si₃N₄ with 4.3 F and 4.3 NH per nm²", "notation": "A star marks what is bound to the surface. CO is carbonyl.", "series": [{"series": "Selective deposition: Mo(CO)₆ [hexacarbonylmolybdenum] on each surface", "what_changes": "the surface"}, {"series": "Selective deposition: each precursor on amorphous Si₃N₄ with 4.3 F and 4.3 NH per nm²", "what_changes": "the precursor"}], "method": {"slab": "The slab was cut from a glass that learned NEP potentials quenched from the melt, and that r²SCAN+rVV10 relaxed to zero stress. Its lower part is held, and the cut bonds there are capped with H. The learned PET-MAD-S 1.6 annealed both the glass and the slab's top, and r²SCAN+rVV10 then chose among several forms. For this record DFT relaxed all but the 39 held atoms of the slab's 95 (Si₃₁N₄₁H₁₈F₅), in a periodic cell of 10.73 by 10.87 Å at 87° (1.16 nm²) that is 30 Å high.", "dft": "Plane-wave PAW DFT, with a cutoff of 570 eV (around which the plane waves fade out), the Γ point alone, Gaussian smearing of 0.01 eV and a dipole correction. Each gas is one molecule in a box, at the same cutoff. Structures were converged on r²SCAN+rVV10's own forces, to 0.03 eV/Å unless a doubt says otherwise, by our optimiser, in which a learned potential only chooses the next point. Each energy is then a single point with a search for lower electronic states, magnetic ones included. The values in HSE06-D3(BJ), optB88-vdW, rev-vdW-DF2 and ωB97M-V are such single points on r²SCAN+rVV10's structures, and not those methods' own minima or saddles.", "search_for_poses": "Poses of the whole molecule were proposed by the learned potential PET-MAD-S 1.6.0 and another learned potential, from 240 starts and by brief heating. DFT relaxed 6 of the lowest. The bound state is the lowest that stayed whole, of those and of the reactions' own starts, and a lower one may exist.", "search_for_reactions": "The sorts of reaction were chosen by rule, from the molecule's groups and the face's sites. Each was searched with the potential PET-MAD (PET-MAD-S 1.6, learned from r²SCAN without spin), with D3(BJ) added, from many docked starts at a few sites of each kind and from the lowest poses, by climbing from half-made bonds and by driving them. A second search with a learned potential proposed further paths. DFT followed the likeliest paths of the likeliest sorts, going by their tops and by how firmly their products are held. A product is its own path's, and a lower one may lie at another site. A saddle has a negative curvature in DFT, and was followed down on both sides. No barrier was searched for between the gas, the bound state and a path's own start. A lower path, or another reaction altogether, may exist.", "warnings": "The optimiser's points go through the program's interface for dynamics, which can warn of a trajectory's energy whenever the search jumps to an unrelated structure. A real change of electronic state at a given structure shows against its single point, and is then listed as a doubt.", "states": "All of these are r²SCAN+rVV10's, unless a key names another method. An atom's number is its place in the cell, and a bonded neighbour is any atom within about 1.3 times the sum of the covalent radii, which at a saddle can be a mere contact. Energies count from the surface before the step, with any arriving gas far away. An imaginary wavenumber is from DFT's curvature along a direction that the optimiser's model gave, so its size is a lower limit. A slab's gap and edges are those of the whole thin slab at its k-points, surface states and underside included, so they aren't the material's own. Where a molecule has no bound empty level, its LUMO is a state of its box. The dipole is the whole cell's, and is positive where its positive end is on top. Lists of vibrations hold the other atoms still, and so can give a smaller imaginary one. Positions are those of the molecule and the atoms that hold it, with the vacuum along +z."}, "known_errors": ["This method's transition states missed our check against measurements: r²SCAN+rVV10 put 18 of 19, mostly of small molecules on silicon and metals, lower against the gas than experiments do, and was off by 0.38 eV on average (76% of their mean size, or 3.7 decades in a rate at 250 °C), and rev-vdW-DF2 by 0.30 eV (59%). A second check judged r²SCAN+rVV10's mean errors by pass marks that we fixed beforehand. Its measurements are mostly of small molecules, and its desorptions mostly of weakly bound ones, near 200 K. The 55 free-energy barriers to desorption from metals were 22% off, mostly too high, which passes, but is no better than guessing one value for all (rev-vdW-DF2 was 30% off, mostly too low, and misses). Without Au and Ag r²SCAN+rVV10's error is 32%, which would miss. The 31 on bare oxides and graphite were 18% off, which passes (rev-vdW-DF2 was 29% off, and misses). The 20 prefactors of desorption were 1.5 decades off, mostly too high, which only just passes, but is no better than guessing one value for all. The 16 free-energy barriers to a first reaction on metals were 26% off, mostly too low, which misses (rev-vdW-DF2 was 26% off, mostly too low, and misses). The 14 free-energy barriers to a layer's decomposition on metals were 51% off, mostly too high, which misses, and is no better than guessing one value for all (rev-vdW-DF2 was 50% off, and misses). The worst was four times too high, in a perfect layer that left its fragments no free site, and 3 more layers gave no value. The 10 chances that a precursor reacts at a collision were 4.2 decades off, too high in 8, which misses, and is no better than guessing one value for all (rev-vdW-DF2 was 4.0 decades off, too high in 8, and misses). About half of those references are our estimates from the dose that saturates a face, whereas the calculation is for its best site. The 12 chances that H₂ or CH₄ reacts at a collision with a metal were 1.6 decades off, too high in 12, which passes (rev-vdW-DF2 was 1.0 decades off, too high in 10, and passes). The 43 full layers' densities were 27% off, which misses. On metals the outcome was right for 42 of 43 molecules that react on heating, and 18 of 27 that leave whole, which misses. Another 5 of its slowest cases hadn't ended. No rate was checked for a precursor of Mo, Ru or Hf, on a native oxide, or for any precursor on a layer.", "In r²SCAN+rVV10, 39 bound states moved by 0.02 eV on average (1% of the binding), and by 0.2 eV at most. The tops of 34 fastest reactions moved by 0.11 eV (11% of the barrier): four were lower by 0.1 to 0.5 eV, and three were higher, the worst by 0.8 and 1.2 eV. Once a slower reaction's top fell by 0.5 eV, which made it the fastest. Both searches share their potentials and their rules for sites, so they can miss the same path.", "Outside the rates, energies are electronic ones, extrapolated to no smearing, with no zero-point, thermal or entropy terms and no spin–orbit coupling. They hold for this slab and coverage, and the slab's size wasn't varied for this case.", "The face is one ideal slab, without steps, defects or impurities other than any that its description names, and it carries one such molecule in each cell.", "These are calculated steps on ideal slabs, and no forecast of whether or where a film grows, even where the methods agree. A rule that we built on such steps called 22 of 50 published cases of selective deposition rightly (44%), where always saying “no selectivity” gets 25.", "The fluorinated Si₃N₄ slab isn't in its lowest form. The values here count from the slab as it was prepared, unless they say otherwise."], "doubts": ["This is one patch of 1.2 nm² of one glass, whose sites differ from each other and from other patches'. Its top has tetrahedra that share an edge, which may be unusually reactive."], "binding": {"value": {"quantity": "adsorption energy, which is negative where it binds. With its sign turned it's the barrier to desorption, if none lies in the way of adsorption", "eV": {"r²SCAN+rVV10": -0.6, "HSE06-D3(BJ)": -0.7, "optB88-vdW": -0.72, "rev-vdW-DF2": -0.49, "ωB97M-V": -0.65}, "agreement": "The slab's 5 methods with dispersion agree on the sign, and span 0.23 eV, or 38% of r²SCAN+rVV10's value."}, "relaxed_poses_above_the_lowest_in_r²SCAN+rVV10_eV": "0.00, 0.00, 0.00, 0.00, 0.14 (it reacted), 0.14 (it reacted). These are the relaxations' own energies, before any search for a lower magnetic state.", "held_by": "1 hydrogen bond between its O and the face's H", "shortest_distances_Å": {"its O to the face's H": 2.29}, "states": {"the surface alone": {"bonded_neighbours_Å": {"Si60": "N56 1.71, N67 1.73, N39 1.74, N70 1.79", "H86": "N54 1.01"}, "bader_charges_e": {"Si60": 3.2, "H86": 0.43}, "gap_eV": {"r²SCAN+rVV10": 4.07, "HSE06-D3(BJ)": 4.98}, "band_edges_from_the_vacuum_eV": {"r²SCAN+rVV10": {"highest_filled": -6.24, "lowest_empty": -2.17}, "HSE06-D3(BJ)": {"highest_filled": -6.92, "lowest_empty": -1.94}}, "dipole_e_Å": -0.63}, "the free molecule": {"bonded_neighbours_Å": {"Mo96": "C105 2.05, C97 2.05, C103 2.05, C101 2.05, C99 2.05, C107 2.05", "O98": "C97 1.14", "O102": "C101 1.14"}, "bader_charges_e": {"Mo96": 1.45, "O98": -1.18, "O102": -1.18}, "homo_lumo_gap_eV": {"r²SCAN+rVV10": 3.91, "HSE06-D3(BJ)": 4.64}}, "the bound molecule": {"bonded_neighbours_Å": {"Si60": "N56 1.72, N67 1.73, N39 1.75, N70 1.79", "H86": "N54 1.01", "Mo96": "C97 2.04, C103 2.05, C99 2.05, C101 2.06, C107 2.06, C105 2.07", "O98": "C97 1.15", "O102": "C101 1.14"}, "bader_charges_e": {"Si60": 3.2, "H86": 0.44, "Mo96": 1.46, "O98": -1.21, "O102": -1.2, "sum over the atoms from the gas": -0.01}, "gap_eV": {"r²SCAN+rVV10": 3.47, "HSE06-D3(BJ)": 4.51}, "dipole_e_Å": -0.59}}, "vibrations": {"method": "r²SCAN+rVV10, harmonic, with imaginary wavenumbers written as negative", "moving_atoms": "C6MoO6", "zero_point_energy_less_the_reactants_eV": 0.02, "wavenumbers_per_cm": [2163, 2078, 2061, 2044, 2033, 2011, 622, 620, 617, 531, 529, 526, 487, 484, 483, 427, 413, 404, 392, 390, 380, 344, 343, 340, 101, 97, 95, 89, 87, 77, 68, 63, 62, 39, 35, 28, 25, 12, 7]}, "positions_Å": "N39 2.83 -0.29 10.81; N54 4.66 3.80 11.63; N56 4.75 1.27 12.21; Si60 3.78 -0.15 12.27; N67 4.68 -1.58 12.62; N70 2.33 -0.01 13.31; H86 4.99 4.10 12.53; Mo96 4.14 3.77 16.93; C97 4.31 4.85 15.21; O98 4.43 5.49 14.27; C99 6.19 3.79 17.08; O100 7.33 3.81 17.16; C101 4.32 1.98 15.94; O102 4.49 0.97 15.44; C103 4.08 5.53 17.98; O104 4.06 6.51 18.57; C105 2.08 3.82 16.76; O106 0.95 3.90 16.71; C107 3.98 2.73 18.70; O108 3.89 2.16 19.69"}, "reactions": [{"sort": "loss of its CO to the gas", "equation": "Mo(CO)₆ → Mo(CO)₅* + CO", "reacting_bonds": {"where_the_path's_search_began": "at an N atom bonded to three Si", "bonds_to_form": ["Mo96–N70"], "bonds_to_break": ["Mo96–C99"]}, "outcome": "One saddle was found on the path.", "values": [{"quantity": "barrier, from the bound molecule to the highest saddle", "eV": {"r²SCAN+rVV10": 1.35, "HSE06-D3(BJ)": 1.31, "optB88-vdW": 1.35, "rev-vdW-DF2": 1.38, "ωB97M-V": 1.28}, "agreement": "The slab's 5 methods with dispersion span 0.10 eV, or 7% of r²SCAN+rVV10's value."}, {"quantity": "energy of the highest saddle, from the reactants apart", "eV": {"r²SCAN+rVV10": 0.75, "HSE06-D3(BJ)": 0.61, "optB88-vdW": 0.62, "rev-vdW-DF2": 0.89, "ωB97M-V": 0.63}, "agreement": "The slab's 5 methods with dispersion agree on the sign, and span 0.28 eV, or 37% of r²SCAN+rVV10's value."}, {"quantity": "reaction energy with all the products on the surface, from the reactants apart", "eV": {"r²SCAN+rVV10": 0.1, "HSE06-D3(BJ)": -0.13, "optB88-vdW": -0.03, "rev-vdW-DF2": 0.25, "ωB97M-V": -0.14}, "agreement": "The slab's 5 methods with dispersion disagree on the sign, and span 0.39 eV, or 390% of r²SCAN+rVV10's value."}, {"quantity": "reaction energy with the by-product in the gas, from the reactants apart", "eV": {"r²SCAN+rVV10": 0.36, "HSE06-D3(BJ)": 0.15, "optB88-vdW": 0.27, "rev-vdW-DF2": 0.48, "ωB97M-V": 0.11}, "agreement": "The slab's 5 methods with dispersion agree on the sign, and span 0.37 eV, or 103% of r²SCAN+rVV10's value."}, {"quantity": "desorption energy of the by-product, which includes the surface's relaxation afterwards, with no barrier searched for", "eV": {"r²SCAN+rVV10": 0.25, "HSE06-D3(BJ)": 0.28, "optB88-vdW": 0.31, "rev-vdW-DF2": 0.23, "ωB97M-V": 0.25}, "agreement": "The slab's 5 methods with dispersion agree on the sign, and span 0.08 eV, or 32% of r²SCAN+rVV10's value."}], "states": [{"state": "the path's start", "is": "a minimum", "energy_eV": -0.53, "lengths_Å": {"Mo96–N70": 4.4, "Mo96–C99": 2.06}, "bonded_neighbours_Å": {"N70": "Si69 1.75, Si71 1.77, Si60 1.79", "Mo96": "C101 2.04, C97 2.04, C105 2.05, C107 2.06, C99 2.06, C103 2.07", "C99": "O100 1.14, Mo96 2.06"}, "bader_charges_e": {"N70": -2.38, "Mo96": 1.45, "C99": 0.95, "sum over the atoms from the gas": -0.01}, "gap_eV": {"r²SCAN+rVV10": 3.21, "HSE06-D3(BJ)": 4.29}, "dipole_e_Å": -0.48}, {"state": "the saddle", "is": "a saddle", "energy_eV": 0.75, "lengths_Å": {"Mo96–N70": 3.07, "Mo96–C99": 2.95}, "angles_deg": {"C99–Mo96–N70": 64}, "imaginary_wavenumber_per_cm": 88, "bonded_neighbours_Å": {"N70": "Si69 1.76, Si71 1.79, Si60 1.81", "Mo96": "C105 1.93, C101 2.03, C97 2.04, C107 2.05, C103 2.07", "C99": "O100 1.13"}, "bader_charges_e": {"N70": -2.36, "Mo96": 1.42, "C99": 1.14}, "gap_eV": {"r²SCAN+rVV10": 2.51, "HSE06-D3(BJ)": 3.21}, "dipole_e_Å": -1.02}, {"state": "the path's end", "is": "a minimum", "energy_eV": 0.1, "lengths_Å": {"Mo96–N70": 2.48, "Mo96–C99": 5.77}, "bonded_neighbours_Å": {"N70": "Si69 1.77, Si71 1.82, Si60 1.83, Mo96 2.48", "Mo96": "C105 1.96, C101 2.01, C97 2.03, C107 2.06, C103 2.08, N70 2.48", "C99": "O100 1.12"}, "bader_charges_e": {"N70": -2.34, "Mo96": 1.42, "C99": 1.21}, "gap_eV": {"r²SCAN+rVV10": 2.94, "HSE06-D3(BJ)": 3.63}, "dipole_e_Å": -1.13}, {"state": "the surface after the step", "is": "a minimum", "lengths_Å": {"Mo96–N70": 2.48}, "bonded_neighbours_Å": {"N70": "Si69 1.77, Si71 1.82, Si60 1.83, Mo96 2.48", "Mo96": "C105 1.96, C101 2.01, C97 2.03, C107 2.06, C103 2.08, N70 2.48"}, "bader_charges_e": {"N70": -2.34, "Mo96": 1.41}, "gap_eV": {"r²SCAN+rVV10": 2.96, "HSE06-D3(BJ)": 3.65}, "band_edges_from_the_vacuum_eV": {"r²SCAN+rVV10": {"highest_filled": -6.44, "lowest_empty": -3.48}, "HSE06-D3(BJ)": {"highest_filled": -6.81, "lowest_empty": -3.16}}, "dipole_e_Å": -1.16}, {"state": "the leaving gas", "is": "a molecule of CO", "bonded_neighbours_Å": {"C99": "O100 1.13"}, "bader_charges_e": {"C99": 1.21}, "homo_lumo_gap_eV": {"r²SCAN+rVV10": 7.82, "HSE06-D3(BJ)": 9.19}}], "vibrations_at_its_top": {"method": "r²SCAN+rVV10, harmonic, with imaginary wavenumbers written as negative", "moving_atoms": "C6MoO6", "zero_point_energy_less_the_reactants_eV": -0.02, "wavenumbers_per_cm": [2152, 2123, 2061, 2009, 1991, 1977, 642, 611, 608, 570, 552, 537, 502, 481, 423, 410, 402, 381, 378, 363, 341, 267, 180, 108, 105, 102, 90, 85, 82, 79, 69, 68, 58, 55, 48, 33, 28, 20, -90]}, "positions_Å": {"the saddle": "Si60 4.38 10.71 12.27; Si69 2.13 9.35 12.87; N70 2.93 10.84 13.34; Si71 1.85 12.25 13.20; Mo96 3.84 10.40 16.24; C97 3.82 8.52 15.45; O98 3.86 7.39 15.23; C99 4.28 13.10 15.15; O100 4.55 14.14 15.50; C101 5.84 10.49 15.93; O102 6.98 10.51 15.78; C103 1.80 10.31 16.59; O104 0.69 10.24 16.85; C105 4.17 9.36 17.84; O106 4.37 8.73 18.79; C107 3.91 11.94 17.60; O108 3.96 12.66 18.49", "the surface after the step": "Si60 4.40 10.70 12.26; Si69 2.13 9.34 12.88; N70 2.94 10.84 13.37; Si71 1.84 12.27 13.18; Mo96 3.69 10.53 15.71; C97 3.74 8.51 15.52; O98 3.84 7.37 15.47; C101 5.68 10.57 15.48; O102 6.84 10.55 15.53; C103 1.73 10.49 16.38; O104 0.71 10.45 16.89; C105 4.16 10.28 17.60; O106 4.44 10.13 18.70; C107 3.82 12.58 15.98; O108 3.96 13.69 16.16"}}, {"sort": "a reaction in which the face's Si–N bond parts", "equation": "Mo(CO)₆ → MoC₆O₆*, with new covalent bonds", "reacting_bonds": {"where_the_path's_search_began": "as in a pose that reacted while it was relaxed", "bonds_to_form": ["O98–Si59", "C97–N72"], "bonds_to_break": ["Si59–N72"]}, "outcome": "One saddle was found on the path.", "values": [{"quantity": "barrier, from the bound molecule to the highest saddle", "eV": {"r²SCAN+rVV10": 2.05, "HSE06-D3(BJ)": 2.06, "optB88-vdW": 2.08, "rev-vdW-DF2": 1.97, "ωB97M-V": 2.3}, "agreement": "The slab's 5 methods with dispersion span 0.33 eV, or 16% of r²SCAN+rVV10's value."}, {"quantity": "energy of the highest saddle, from the reactants apart", "eV": {"r²SCAN+rVV10": 1.45, "HSE06-D3(BJ)": 1.37, "optB88-vdW": 1.36, "rev-vdW-DF2": 1.48, "ωB97M-V": 1.65}, "agreement": "The slab's 5 methods with dispersion agree on the sign, and span 0.29 eV, or 20% of r²SCAN+rVV10's value."}, {"quantity": "reaction energy with all the products on the surface, from the reactants apart", "eV": {"r²SCAN+rVV10": -0.46, "HSE06-D3(BJ)": -0.56, "optB88-vdW": -0.46, "rev-vdW-DF2": -0.3, "ωB97M-V": -0.24}, "agreement": "The slab's 5 methods with dispersion agree on the sign, and span 0.32 eV, or 70% of r²SCAN+rVV10's value."}], "notes": ["Where two minima follow each other on the path, the saddle between them wasn't located. They can differ in conformation or in bonding."], "states": [{"state": "the saddle", "is": "a saddle", "energy_eV": 1.45, "lengths_Å": {"O98–Si59": 2.25, "C97–N72": 1.64, "Si59–N72": 1.9}, "angles_deg": {"N72–Si59–O98": 64, "Si59–N72–C97": 95}, "imaginary_wavenumber_per_cm": 270, "bonded_neighbours_Å": {"Si59": "N55 1.72, N49 1.72, N50 1.75, N72 1.90, O98 2.25, Si69 2.51", "N72": "H90 1.02, C97 1.64, Si69 1.78, Si59 1.90", "C97": "O98 1.23, N72 1.64, Mo96 2.13", "O98": "C97 1.23, Si59 2.25"}, "bader_charges_e": {"Si59": 3.17, "N72": -1.68, "C97": 0.86, "O98": -1.29, "sum over the atoms from the gas": -0.36}, "gap_eV": {"r²SCAN+rVV10": 2.87, "HSE06-D3(BJ)": 3.46}, "dipole_e_Å": -1.39}, {"state": "the path's end", "is": "a minimum", "energy_eV": -0.46, "lengths_Å": {"O98–Si59": 1.66, "C97–N72": 1.34, "Si59–N72": 3.02}, "bonded_neighbours_Å": {"Si59": "O98 1.66, N55 1.69, N50 1.70, N49 1.71", "N72": "H90 1.01, C97 1.34, Si69 1.77", "C97": "O98 1.33, N72 1.34, Mo96 2.17", "O98": "C97 1.33, Si59 1.66"}, "bader_charges_e": {"Si59": 3.24, "N72": -1.62, "C97": 1.02, "O98": -1.46, "sum over the atoms from the gas": -0.48}, "gap_eV": {"r²SCAN+rVV10": 2.84, "HSE06-D3(BJ)": 3.38}, "dipole_e_Å": -1.47}]}], "rates": {"about": "Rates are by transition-state theory, from each named method's energies on r²SCAN+rVV10's structures, with a value for each temperature. The spread is the range of the methods' logarithms. rev-vdW-DF2 and optB88-vdW are close kin, so their agreement shows little. Gases are ideal, with their translation, rigid rotation, symmetry number and spin. Calculated vibrations are r²SCAN+rVV10's harmonic ones, of the whole molecule and of the surface's light atoms that it engages. A small imaginary one counts as real, and any under 50 cm⁻¹ is raised to that. Estimated vibrations come from a rule of ours, which turns a gas's rigid motions into soft vibrations and is fitted to calculated ones, so their prefactors are only typical ones. On 919 calculated states, most of them outside that fit, it misses the free energy's thermal part by 12% on average (about 13-fold in a rate at 280 °C), and by far more with bulky ligands, so it's shifted to match a like calculated state where there is one. Every site is taken to cover 0.2 nm², to match the calculated one, to ignore its neighbours and to trap each molecule that strikes it while it's empty. Desorption follows from that by detailed balance. “At once” marks a constant over kT/h, about 10¹³ s⁻¹, where this theory fails and no spread is given. A reaction's rate is how fast an unreacted site is converted for good, if that were its only reaction. A product can fall back until its by-product leaves, or until a further step uses it up, which is assumed to take a second. Only the time that a site spends unreacted is counted, so a rate can exceed that step's. The rate includes the wait for a molecule, so it can't exceed the collisions, and methods that all reach that limit may still differ on the barrier. Tunnelling, other conformers and a weakly bound molecule's free gliding are left out, so the spread isn't the whole error. These are single steps on an ideal face, and not rates of growth.", "celsius": [150, 250, 350, 450], "gas_pressure_Pa": 10, "log10_collisions_with_a_site_per_second": [4.2, 4.2, 4.1, 4.1], "the_whole_molecule": {"vibrations": "calculated", "entropy_of_adsorption_J_per_mol_K_at_250_C_and_1_bar": -170, "desorption": {"log10_prefactor_per_second_at_250_C": 16.8, "arrhenius_activation_energy_eV_at_250_C": {"r²SCAN+rVV10": 0.49, "optB88-vdW": 0.61, "HSE06-D3(BJ)": 0.58, "ωB97M-V": 0.54}, "log10_rate_constant_per_second": {"r²SCAN+rVV10": [11.0, 12.1, 12.8, "at once"], "rev-vdW-DF2": [12.3, "at once", "at once", "at once"], "optB88-vdW": [9.5, 10.9, 11.8, 12.5], "HSE06-D3(BJ)": [9.8, 11.2, 12.1, 12.7], "ωB97M-V": [10.3, 11.6, 12.4, 13.0], "spread": [2.8, null, null, null]}}, "log10_share_of_sites_taken_if_it_did_not_react": {"r²SCAN+rVV10": [-6.8, -8.0, -8.7, -9.3], "rev-vdW-DF2": [-8.1, -9.0, -9.6, -10.0], "optB88-vdW": [-5.3, -6.8, -7.7, -8.4], "HSE06-D3(BJ)": [-5.6, -7.0, -7.9, -8.6], "ωB97M-V": [-6.1, -7.4, -8.3, -8.9], "spread": [2.8, 2.2, 1.9, 1.6]}}, "reactions": [{"equation": "Mo(CO)₆ → Mo(CO)₅* + CO", "vibrations": "calculated", "over_its_transition_state_from_the_bound_molecule": {"log10_prefactor_per_second_at_250_C": 13.1, "arrhenius_activation_energy_eV_at_250_C": {"r²SCAN+rVV10": 1.34, "rev-vdW-DF2": 1.37, "optB88-vdW": 1.33, "HSE06-D3(BJ)": 1.3, "ωB97M-V": 1.27}, "log10_rate_constant_per_second": {"r²SCAN+rVV10": [-2.8, 0.3, 2.3, 3.8], "rev-vdW-DF2": [-3.2, -0.1, 2.1, 3.6], "optB88-vdW": [-2.8, 0.3, 2.3, 3.8], "HSE06-D3(BJ)": [-2.3, 0.6, 2.6, 4.1], "ωB97M-V": [-2.0, 0.9, 2.9, 4.3], "spread": [1.2, 1.0, 0.8, 0.7]}}, "log10_reverse_rate_constant_per_second": {"r²SCAN+rVV10": [4.5, 6.0, 7.0, 7.7], "rev-vdW-DF2": [4.6, 6.1, 7.1, 7.8], "optB88-vdW": [4.4, 5.9, 6.9, 7.7], "HSE06-D3(BJ)": [3.4, 5.1, 6.2, 7.1], "ωB97M-V": [3.1, 4.8, 6.0, 6.9], "spread": [1.5, 1.3, 1.1, 0.9]}, "desorption_of_its_by_product": {"log10_prefactor_per_second_at_250_C": 14.5, "arrhenius_activation_energy_eV_at_250_C": {"r²SCAN+rVV10": 0.16, "optB88-vdW": 0.21, "HSE06-D3(BJ)": 0.18, "ωB97M-V": 0.16}, "log10_rate_constant_per_second": {"r²SCAN+rVV10": [12.5, 12.9, "at once", "at once"], "rev-vdW-DF2": [12.9, "at once", "at once", "at once"], "optB88-vdW": [11.9, 12.4, 12.7, 12.9], "HSE06-D3(BJ)": [12.2, 12.7, 13.0, 13.1], "ωB97M-V": [12.6, 12.9, "at once", "at once"], "spread": [1.0, null, null, null]}}, "log10_chance_that_a_colliding_molecule_reacts_before_it_leaves": {"r²SCAN+rVV10": [-13.8, -11.9, -10.5, -9.5], "rev-vdW-DF2": [-15.4, -13.2, -11.7, -10.5], "optB88-vdW": [-12.3, -10.6, -9.5, -8.7], "HSE06-D3(BJ)": [-12.1, -10.5, -9.4, -8.6], "ωB97M-V": [-12.3, -10.7, -9.5, -8.7], "spread": [3.3, 2.7, 2.3, 1.9]}, "log10_rate_per_site_per_second_if_it_were_the_only_reaction": {"r²SCAN+rVV10": [-9.6, -7.7, -6.4, -5.5], "rev-vdW-DF2": [-11.2, -9.1, -7.6, -6.4], "optB88-vdW": [-8.1, -6.5, -5.4, -4.6], "HSE06-D3(BJ)": [-7.9, -6.4, -5.3, -4.5], "ωB97M-V": [-8.1, -6.5, -5.4, -4.6], "spread": [3.3, 2.7, 2.3, 1.9]}}, {"equation": "Mo(CO)₆ → MoC₆O₆*, with new covalent bonds", "vibrations": "calculated and estimated", "over_its_transition_state_from_the_bound_molecule": {"log10_prefactor_per_second_at_250_C": 13.1, "log10_rate_constant_per_second": {"r²SCAN+rVV10": [-11.1, -6.5, -3.4, -1.1], "rev-vdW-DF2": [-10.2, -5.7, -2.7, -0.5], "optB88-vdW": [-11.5, -6.8, -3.6, -1.3], "HSE06-D3(BJ)": [-11.3, -6.6, -3.5, -1.2], "ωB97M-V": [-14.1, -8.9, -5.4, -2.8], "spread": [3.9, 3.2, 2.7, 2.3]}}, "log10_rate_per_site_per_second_if_it_were_the_only_reaction": {"r²SCAN+rVV10": [-17.9, -14.5, -12.1, -10.5], "rev-vdW-DF2": [-18.3, -14.7, -12.3, -11.1], "optB88-vdW": [-16.8, -13.6, -11.3, -10.0], "HSE06-D3(BJ)": [-16.9, -13.6, -11.4, -9.8], "ωB97M-V": [-20.2, -16.3, -13.7, -11.9], "spread": [3.4, 2.7, 2.4, 2.1]}}]}, "run_times": ["placing of the adsorbate's starts, by geometry alone: 4 s on 4 vCPUs (AMD EPYC).", "relaxations with a learned potential, and not DFT, 2 runs (108 atoms): 3 to 55 s each on one shared H100.", "anneals by molecular dynamics, and relaxations with a learned potential, and not DFT, 3 runs (106 to 108 atoms): 54 to 67 s each on one shared H100.", "search for poses with the learned potential PET-MAD-S 1.6.0 and D3 (108 atoms): 1,635 s on 16 vCPUs (AMD EPYC).", "r²SCAN+rVV10 relaxation, with the learned potential PET-MAD choosing the steps, 12 runs (95 to 108 atoms): 31 to 265 s each on 16 vCPUs (AMD EPYC, Intel Xeon).", "r²SCAN+rVV10 single point, with a search for lower electronic states, 14 runs (95 to 108 atoms): 48 to 488 s each on 16 vCPUs (AMD EPYC, Intel Xeon).", "r²SCAN+rVV10 relaxation of a molecule in the DFT code, with the learned potential PET-MAD choosing the steps, 2 runs (2 to 13 atoms): 27 to 93 s each on 8 vCPUs (AMD EPYC, Intel Xeon).", "r²SCAN+rVV10 single point of a molecule in the DFT code, with a search for lower electronic states, 2 runs (2 to 13 atoms): 36 to 57 s each on 8 vCPUs (AMD EPYC, Intel Xeon).", "search for the step's paths with the learned potential PET-MAD and D3(BJ) (108 atoms): 5,718 s on 16 vCPUs (AMD EPYC).", "first guesses at the step's saddles with the learned potential PET-MAD and D3(BJ) (108 atoms): 379 s on 16 vCPUs (AMD EPYC).", "searches for saddles and their ends with a learned potential, and not DFT, 3 runs (108 atoms): 50 to 328 s each on one shared H100.", "turning groups about their bonds, with no energies: 2 s on 4 vCPUs (Intel Xeon).", "checks of the proposed structures with the learned potential PET-MAD and D3(BJ) (108 atoms): 203 s on 8 vCPUs (Intel Xeon).", "r²SCAN+rVV10 search for saddles and their ends in the DFT code, with the learned potential PET-MAD choosing the steps, 2 runs (108 atoms): 1,219 to 2,202 s each on 32 vCPUs (AMD EPYC, Intel Xeon).", "rev-vdW-DF2 single point of a molecule in the DFT code, with a search for lower electronic states, 2 runs (2 to 13 atoms): 13 to 28 s each on 8 vCPUs (AMD EPYC).", "optB88-vdW single point of a molecule in the DFT code, with a search for lower electronic states, 2 runs (2 to 13 atoms): 16 to 29 s each on 8 vCPUs (AMD EPYC).", "HSE06-D3(BJ) single point of a molecule in the DFT code, with a search for lower electronic states (13 atoms): 12 s on one H100.", "ωB97M-V single point of a molecule in the DFT code, with a search for lower electronic states (13 atoms): 28 s on one H100.", "HSE06-D3(BJ) single point of a molecule in the DFT code, with a search for lower electronic states (2 atoms): 14 s on 8 vCPUs (AMD EPYC).", "ωB97M-V single point of a molecule in the DFT code, with a search for lower electronic states (2 atoms): 33 s on 8 vCPUs (AMD EPYC).", "rev-vdW-DF2 single point, with a search for lower electronic states, 2 runs (95 to 108 atoms): 88 to 125 s each on 16 vCPUs (Intel Xeon).", "optB88-vdW single point, with a search for lower electronic states, 2 runs (95 to 108 atoms): 33 to 53 s each on 16 vCPUs (AMD EPYC).", "HSE06-D3(BJ) single point, with a search for lower electronic states, 2 runs (95 to 108 atoms): 106 to 150 s each on 16 vCPUs (AMD EPYC).", "ωB97M-V single point, with a search for lower electronic states, 2 runs (95 to 108 atoms): 602 to 651 s each on 16 vCPUs (AMD EPYC, Intel Xeon).", "rev-vdW-DF2 single points on 4 structures in the DFT code, with a search for lower electronic states (108 atoms): 346 s on 16 vCPUs (AMD EPYC).", "optB88-vdW single points on 4 structures in the DFT code, with a search for lower electronic states (108 atoms): 241 s on 16 vCPUs (AMD EPYC).", "HSE06-D3(BJ) single points on 4 structures in the DFT code, with a search for lower electronic states (108 atoms): 1,377 s on 16 vCPUs (Intel Xeon).", "ωB97M-V single points on 4 structures in the DFT code, with a search for lower electronic states (108 atoms): 3,860 s on 16 vCPUs (Intel Xeon).", "rev-vdW-DF2 single points on 3 structures in the DFT code, with a search for lower electronic states (108 atoms): 363 s on 16 vCPUs (Intel Xeon).", "optB88-vdW single points on 3 structures in the DFT code, with a search for lower electronic states (108 atoms): 376 s on 16 vCPUs (Intel Xeon).", "HSE06-D3(BJ) single points on 3 structures in the DFT code, with a search for lower electronic states (108 atoms): 1,329 s on 16 vCPUs (Intel Xeon).", "ωB97M-V single points on 3 structures in the DFT code, with a search for lower electronic states (108 atoms): 5,183 s on 16 vCPUs (Intel Xeon).", "r²SCAN+rVV10 force constants by finite differences in the DFT code, 6 runs (95 to 108 atoms): 123 to 2,684 s each on 16 vCPUs (AMD EPYC, Intel Xeon).", "r²SCAN+rVV10 force constants by finite differences in the DFT code, 2 runs (2 to 13 atoms): 95 to 405 s each on 8 vCPUs (AMD EPYC, Intel Xeon)."]}